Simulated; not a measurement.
{"what": "the Si 2p and O 1s XPS lines at a defect", "defect": "a vacancy of O", "place": "1.9 Å into the amorphous SiO₂ from interface 1, orthorhombic Hf₀.₅Zr₀.₅O₂(100) under amorphous SiO₂", "stack": "orthorhombic Hf₀.₅Zr₀.₅O₂(100) on amorphous SiO₂", "series": ["XPS lines: the O vacancy in a stack of orthorhombic Hf₀.₅Zr₀.₅O₂(100) on amorphous SiO₂, by its depth at interface 1, orthorhombic Hf₀.₅Zr₀.₅O₂(100) under amorphous SiO₂"], "model": "The clean cell has 261 atoms and is 11.3 × 11.3 Å in the plane. It repeats 13 Å of orthorhombic Hf₀.₅Zr₀.₅O₂ and 13 Å of amorphous SiO₂, with no vacuum. The periodic stack has 13 Å of orthorhombic Hf₀.₅Zr₀.₅O₂(100), at its own lattice, and 13 Å of amorphous SiO₂, with two abrupt interfaces and no hydrogen. The crystal's longest axis is normal to the interfaces, so it is polarised along them, and not across them. The glass was melted and quenched between the crystal's faces, with springs to keep the crystal whole, on the learned potential NEP89, and then annealed on the learned potential PET-MAD, while a restraint kept the layers from polarising along the normal. This one was chosen from 8 that r²SCAN relaxed, by their energies, gaps, built-in fields and odd coordinations. It was made with Hf, of which Zr then replaced half, in an ordered pattern. r²SCAN aged it by keeping whichever of 252 local disturbances lowered it, and relaxed its atoms and its period. It is one model of many possible local structures.", "method": "XPS binding energies by ΔSCF in VASP 6.6.1, with plane waves to 420 eV and PAW potentials, in the screened hybrid HSE06, the meta-GGA r²SCAN and the GGA PBEsol, each self-consistent. A binding energy is the total energy with one core electron taken from one atom, less the ground state's, with the atoms held. The valence electrons relax about the hole. The hole is spherical and has no spin, and the other core electrons are frozen, so there are no multiplets, spin–orbit splittings, satellites or widths. The structures were relaxed beforehand in our DFT code's HSE06. The runs have the one k-point (¼, ¼, ¼). The electron leaves the cell, and the hole's periodic images are removed by this study's own solution of Komsa and Pasquarello's model, with the layers' calculated optical permittivities. That leaves a lone hole at its nearest interface, with the thick layer on each side going on for ever, and with any layer of under 8.5 Å between them as it is. No layer has free carriers. The defect has the lowest form that a search found near its site, from starts that were built by rule or proposed by learned potentials. It's named as it was built, and its bonds show what it became. Only a few of the added and near atoms have a hole. Most near ones were picked for a bond to an added atom or for the largest change of their potential in our DFT code, so they aren't typical. Each charge has the spin that a search for lower electronic states found in our DFT code, and keeps it with the hole. Of the charges that stayed at the defect, those given are up to three that HSE06 has lowest as the Fermi level crosses the gap of orthorhombic Hf₀.₅Zr₀.₅O₂, with the one at its top, and the neutral one of a bare O vacancy. None under −4 was tried, and those over +4 only for some impurities and added protons. The defect's own images are removed by that model too, with static permittivities, and its cell is lined up with the clean stack at the far atoms. The PAW files are Hf_sv_GW, O, Si_GW and Zr_sv. VASP's warning from BRMIX comes once, as a charged cell's run starts from neutral atoms' densities, and is harmless there. Where mixing didn't settle, a run went on by direct minimisation, and any error from FEXCP is that first try's.", "known_errors": "Against measurements, this study's HSE06 values (r²SCAN's at metals) were off on average by 0.32 eV (28.4%) in 55 shifts of atoms at interfaces or defects (with the right sign in 50 of the 51 of 0.3 eV or more), 0.33 eV (12.1%) in 16 shifts between layers (with the right sign in 16 of the 16 of 0.3 eV or more) and 0.42 eV (42% of a typical shift of 1 eV) in 38 lines counted from another element's or from a metal's Fermi level. Our marks are 25% with nine right signs in ten for each of the first two groups, and 0.5 eV for the third. By those, the first misses. Without GeO₂'s values, whose miss led us to change Ge's PAW file, the first group was 0.29 eV (26.6%) off, and the first misses. 49 more measured values have no calculated one. A measured peak's assignment to a bonding is itself often inferred, and some were measured on another shell, as Ga's and Ge's 3d. Of the shifts in the first two groups, Si's 36 were 0.20 eV (10.8%) off; O's 12 were 0.50 eV (32.1%) off. As a test of the frozen core, HSE06's shifts between gas molecules were set against all-electron ΔSCF in PySCF: Si 2p was, on average over 5 shifts, 0.26 eV (12%) too large; O 1s was, on average over 15 shifts, 0.02 eV (1%) off. In r²SCAN, a cell of twice the area moved six shifts in three clean stacks by up to 0.04 eV (4% of a shift of 1 eV), and a 4 × 4 mesh of k-points by up to 0.01. A shift between two layers includes this model's interface dipole. Its error can only be judged from the band offsets, which have the functional's own error too. Over this study's defects the size checks average 0.02, 0.03 and 0.07 eV at charges 0, ±1 and ±2 (about 9, 3 and 6% of the initial-state changes), though far-reaching forms have none. At ±3 and ±4, where few have one, the correction for the defect's images averages 0.4 eV (25%). No higher charge has one, so those are the least sure. ", "notes": ["With the defect in charge +2, the defect has rebonded, and left the site at which it was built; O119 lies 2.1 Å from its own site in the clean stack; 20 bonds beyond the defect's own atoms have formed or broken, so the changes include a rearrangement of the stack."], "conventions": "A shift is positive where the binding energy is higher, and counts from a layer's mean line in the clean stack: Si 2p from that of the amorphous SiO₂ and O 1s from that of the orthorhombic Hf₀.₅Zr₀.₅O₂. A mean line is that of the layer's regular inner atoms, with their mean initial state and the mean screening of up to three of them. A shift's initial-state part is that of the core's Kohn–Sham level in the ground state, and its final-state part is the rest, which comes from how the hole is screened. Each binding energy is calculated as a difference from the same line in a gas, and put on an absolute scale by the measured Si 2p at 107.3 eV in SiH₄ (as given in Ozaki, arXiv:1607.05544, 2016) and O 1s at 539.9 eV in H₂O (as given in Huang, J. Chem. Theory Comput., 20, 7990, 2024). A shift uses no measured value. The valence edge of orthorhombic Hf₀.₅Zr₀.₅O₂ is its bulk's, at the layer's middle in the clean stack, in each functional's own bands, and a crystal's includes spin–orbit coupling. Its distance from this cell's last filled level is our DFT code's, with r²SCAN's for PBEsol. A measurement from the Fermi level is higher by that level's height over the edge. An IAO charge is an atom's charge in our DFT code's intrinsic atomic orbitals, in HSE06, without the hole. Atoms keep their numbers in the clean stack. A depth counts from the plane that divides two layers, which an interface's own atoms can lie on either side of. Interface 1 is orthorhombic Hf₀.₅Zr₀.₅O₂(100) under amorphous SiO₂. Interface 2 is orthorhombic Hf₀.₅Zr₀.₅O₂(100) over amorphous SiO₂. Added atoms follow the last. A change is an atom's binding energy with the defect, less its own in the clean stack. Places in Å count from the defect's centre, with z across the layers. A size check is what a cell of twice the area, relaxed again, would add to a line's initial-state part, going by the potential at that atom in our DFT code's HSE06. The values don't include it.", "mean_lines_of_the_clean_stack": [{"line": "O 1s", "layer": "orthorhombic Hf₀.₅Zr₀.₅O₂", "inner_atoms": 46, "of_which_a_hole_counts_in_the_mean": 3, "shift_eV": "the zero", "O 1s binding energy from the valence edge of orthorhombic Hf₀.₅Zr₀.₅O₂, eV": {"HSE06": 527.29, "r²SCAN": 527.99, "PBEsol": 528.4}, "standard_deviation_of_their_initial_state_shifts_in_PBEsol_eV": 0.2, "slope_of_the_layer's_initial_state_shifts_along_z_in_PBEsol_eV_per_nm": 0.14, "part of the line that is screening by the other layers, in the continuum model, eV": 0.05}, {"line": "Si 2p", "layer": "amorphous SiO₂", "inner_atoms": 22, "of_which_a_hole_counts_in_the_mean": 3, "shift_eV": "the zero", "Si 2p binding energy from the valence edge of orthorhombic Hf₀.₅Zr₀.₅O₂, eV": {"HSE06": 100.08, "r²SCAN": 100.8, "PBEsol": 100.9}, "standard_deviation_of_their_initial_state_shifts_in_PBEsol_eV": 0.19, "slope_of_the_layer's_initial_state_shifts_along_z_in_PBEsol_eV_per_nm": -0.28, "part of the line that is screening by the other layers, in the continuum model, eV": -0.11}, {"line": "O 1s", "layer": "amorphous SiO₂", "inner_atoms": 40, "of_which_a_hole_counts_in_the_mean": 3, "shift_eV": {"HSE06": 1.84, "r²SCAN": 1.93, "PBEsol": 1.84}, "O 1s binding energy from the valence edge of orthorhombic Hf₀.₅Zr₀.₅O₂, eV": {"HSE06": 529.13, "r²SCAN": 529.92, "PBEsol": 530.24}, "standard_deviation_of_their_initial_state_shifts_in_PBEsol_eV": 0.16, "slope_of_the_layer's_initial_state_shifts_along_z_in_PBEsol_eV_per_nm": -0.28, "part of the line that is screening by the other layers, in the continuum model, eV": -0.11}], "the_same_atoms_in_the_clean_stack": [{"atom": "Si162", "place": "3.2 Å into the amorphous SiO₂ from interface 1", "bonds_angstrom": {"O235": 1.607, "O254": 1.614, "O210": 1.614, "O209": 1.615}, "iao_charge": 1.83, "Si 2p shift, eV": {"HSE06": -0.13, "r²SCAN": -0.14, "PBEsol": -0.15}, "parts_of_PBEsol's_shift_eV": {"initial_state": -0.02, "final_state": -0.13}}, {"atom": "Si169", "place": "0.4 Å into the amorphous SiO₂ from interface 1", "bonds_angstrom": {"O254": 1.568, "O233": 1.604, "O214": 1.607, "O242": 1.668}, "iao_charge": 1.77, "Si 2p shift, eV": {"HSE06": -0.09, "r²SCAN": -0.15, "PBEsol": -0.18}, "parts_of_PBEsol's_shift_eV": {"initial_state": 0.33, "final_state": -0.51}}, {"atom": "O119", "place": "2.3 Å into the orthorhombic Hf₀.₅Zr₀.₅O₂ from interface 1", "bonds_angstrom": {"Hf50": 2.147, "Zr44": 2.252, "Hf39": 2.273, "Zr35": 2.303}, "iao_charge": -0.84, "O 1s shift, eV": {"HSE06": 0.1, "r²SCAN": 0.08, "PBEsol": 0.08}, "parts_of_PBEsol's_shift_eV": {"initial_state": 0.09, "final_state": -0.01}}], "with_the_defect": [{"charge": "+2", "net_spin_moment_mu_B": 0, "Fermi levels at which our DFT code's HSE06 has it lowest of the charges that stayed at the defect, in eV over the valence edge of orthorhombic Hf₀.₅Zr₀.₅O₂ where that layer comes nearest, in a gap of 5.57 eV": [0.0, 2.43], "place": "1.9 Å into the amorphous SiO₂ from interface 1", "new_bonds_angstrom": {"Zr35–O121": 2.44, "Zr41–O119": 2.31, "Zr44–O145": 2.04, "Zr45–O126": 2.59, "Hf46–O214": 2.54, "Hf49–O250": 2.2, "Hf50–O137": 2.27, "O119–Si169": 1.65, "Si162–O202": 1.6, "Si186–O244": 1.77}, "broken_bonds_angstrom": {"Zr35–O119": 3.52, "Hf39–O119": 4.41, "Zr41–O241": 2.87, "Zr42–O197": 3.21, "Zr44–O119": 3.52, "Zr44–O242": 3.84, "Hf46–O98": 2.92, "Hf46–O103": 2.98, "Hf48–O145": 3.57, "Hf50–O214": 4.42, "Hf50–O242": 3.81, "Si186–O202": 2.98}, "atoms_with_a_hole": [{"atom": "Si162", "which": "2.9 Å from the defect's centre", "place": "4.3 Å into the amorphous SiO₂ from interface 1", "bonds_angstrom": {"O202": 1.602, "O209": 1.614, "O210": 1.627, "O235": 1.628}, "iao_charge": 1.82, "Si 2p shift, eV": {"HSE06": 0.42, "r²SCAN": 0.39, "PBEsol": 0.38}, "parts_of_PBEsol's_shift_eV": {"initial_state": 0.44, "final_state": -0.06}, "change_eV": {"HSE06": 0.54, "r²SCAN": 0.54, "PBEsol": 0.52}, "parts_of_PBEsol's_change_eV": {"initial_state": 0.46, "final_state": 0.06}}, {"atom": "Si169", "which": "1.7 Å from the defect's centre", "place": "0.3 Å into the amorphous SiO₂ from interface 1", "bonds_angstrom": {"O242": 1.592, "O214": 1.602, "O233": 1.647, "O119": 1.651}, "iao_charge": 1.74, "Si 2p shift, eV": {"HSE06": -0.43, "r²SCAN": -0.5, "PBEsol": -0.53}, "parts_of_PBEsol's_shift_eV": {"initial_state": 0.05, "final_state": -0.58}, "change_eV": {"HSE06": -0.35, "r²SCAN": -0.35, "PBEsol": -0.35}, "parts_of_PBEsol's_change_eV": {"initial_state": -0.28, "final_state": -0.07}}, {"atom": "O119", "which": "3.2 Å from the defect's centre", "place": "0.9 Å into the orthorhombic Hf₀.₅Zr₀.₅O₂ from interface 1", "bonds_angstrom": {"Si169": 1.651, "Hf50": 2.08, "Zr41": 2.311}, "bond_angles_degrees": [92, 121, 135], "iao_charge": -0.87, "O 1s shift, eV": {"HSE06": 1.53, "r²SCAN": 1.52, "PBEsol": 1.38}, "parts_of_PBEsol's_shift_eV": {"initial_state": 0.77, "final_state": 0.61}, "change_eV": {"HSE06": 1.43, "r²SCAN": 1.44, "PBEsol": 1.3}, "parts_of_PBEsol's_change_eV": {"initial_state": 0.68, "final_state": 0.62}}], "near_atoms_angstrom": {"O242": [0.92, 0.55, -0.21], "Si169": [0.21, 0.35, -1.62], "O214": [-1.38, 0.19, -1.79], "O233": [0.72, -1.1, -2.2], "Si154": [2.55, 0.47, -0.23], "O209": [0.94, -0.07, 2.45], "O210": [-1.29, -1.37, 1.92], "Si162": [0.25, -1.53, 2.4], "O194": [-0.25, 2.26, 2.02], "O235": [0.83, -2.7, 1.44], "O119": [0.49, 1.52, -2.74], "O141": [3.05, -0.72, 0.7], "O213": [-2.44, 2.16, 0.57], "Si185": [0.07, 1.13, 3.15], "O145": [2.92, 0.26, -1.81], "O237": [3.16, 1.83, 0.39], "O135": [1.31, 3.35, -0.85]}, "PBEsol's initial-state changes of the near atoms' lines, with no hole, eV": {"O242 1s": -0.93, "Si169 2p": -0.28, "O214 1s": -0.39, "O233 1s": 0.29, "Si154 2p": 0.08, "O209 1s": 0.44, "O210 1s": 0.24, "Si162 2p": 0.46, "O194 1s": 0.32, "O235 1s": 0.84, "O119 1s": 0.68, "O141 1s": 0.34, "O213 1s": 0.15, "Si185 2p": 0.4, "O145 1s": 0.46, "O237 1s": 0.65, "O135 1s": 0.85}}, {"charge": "0", "net_spin_moment_mu_B": 0, "Fermi levels at which our DFT code's HSE06 has it lowest of the charges that stayed at the defect, in eV over the valence edge of orthorhombic Hf₀.₅Zr₀.₅O₂ where that layer comes nearest, in a gap of 5.57 eV": [2.44, 5.57], "place": "1.9 Å into the amorphous SiO₂ from interface 1", "new_bonds_angstrom": {"Si162–Si169": 2.4}, "atoms_with_a_hole": [{"atom": "Si162", "which": "1.2 Å from the defect's centre", "place": "2.9 Å into the amorphous SiO₂ from interface 1", "bonds_angstrom": {"O235": 1.62, "O209": 1.625, "O210": 1.632, "Si169": 2.403}, "iao_charge": 1.43, "Si 2p shift, eV": {"HSE06": -0.61, "r²SCAN": -0.69, "PBEsol": -0.62}, "parts_of_PBEsol's_shift_eV": {"initial_state": 0.03, "final_state": -0.65}, "change_eV": {"HSE06": -0.48, "r²SCAN": -0.55, "PBEsol": -0.47}, "parts_of_PBEsol's_change_eV": {"initial_state": 0.05, "final_state": -0.52}, "size_check_eV": 0.0}, {"atom": "Si169", "which": "1.3 Å from the defect's centre", "place": "0.7 Å into the amorphous SiO₂ from interface 1", "bonds_angstrom": {"O233": 1.626, "O214": 1.639, "O242": 1.702, "Si162": 2.403}, "iao_charge": 1.29, "Si 2p shift, eV": {"HSE06": -0.56, "r²SCAN": -0.67, "PBEsol": -0.6}, "parts_of_PBEsol's_shift_eV": {"initial_state": 0.29, "final_state": -0.89}, "change_eV": {"HSE06": -0.47, "r²SCAN": -0.53, "PBEsol": -0.42}, "parts_of_PBEsol's_change_eV": {"initial_state": -0.04, "final_state": -0.38}, "size_check_eV": 0.0}, {"atom": "O119", "which": "4.6 Å from the defect's centre", "place": "2.3 Å into the orthorhombic Hf₀.₅Zr₀.₅O₂ from interface 1", "bonds_angstrom": {"Hf50": 2.142, "Zr44": 2.213, "Hf39": 2.302, "Zr35": 2.325}, "iao_charge": -0.84, "O 1s shift, eV": {"HSE06": 0.1, "r²SCAN": 0.08, "PBEsol": 0.08}, "parts_of_PBEsol's_shift_eV": {"initial_state": 0.1, "final_state": -0.02}, "change_eV": {"HSE06": 0.0, "r²SCAN": 0.0, "PBEsol": 0.0}, "parts_of_PBEsol's_change_eV": {"initial_state": 0.01, "final_state": -0.01}, "size_check_eV": 0.01}], "near_atoms_angstrom": {"Si162": [0.13, -0.71, 1.0], "Si169": [0.53, 0.11, -1.23], "O210": [-1.46, -0.73, 1.39], "O209": [0.91, 0.21, 2.08], "O214": [-0.23, 1.24, -2.14], "O233": [0.53, -1.21, -2.17], "O235": [0.6, -2.26, 1.05], "O242": [2.13, 0.61, -1.5], "O141": [3.2, -0.28, 0.64], "O194": [-0.18, 2.54, 2.14], "Si185": [0.19, 1.26, 3.08], "O213": [-2.34, 2.37, 0.65], "O135": [1.04, 3.18, -1.03], "Si182": [-2.15, -0.44, 2.83], "Si154": [3.45, 0.88, -0.45], "O149": [-1.1, 0.46, 3.68], "O237": [3.19, 2.26, 0.34], "O119": [1.87, 0.84, -4.17]}, "PBEsol's initial-state changes of the near atoms' lines, with no hole, eV": {"Si162 2p": 0.05, "Si169 2p": -0.04, "O210 1s": 0.18, "O209 1s": 0.12, "O214 1s": -0.02, "O233 1s": 0.0, "O235 1s": 0.02, "O242 1s": -0.08, "O141 1s": -0.04, "O194 1s": 0.01, "Si185 2p": 0.06, "O213 1s": 0.04, "O135 1s": 0.01, "Si182 2p": 0.15, "Si154 2p": -0.04, "O149 1s": -0.01, "O237 1s": 0.01}}], "agreement_of_the_functionals_on_the_changes": {"margin": 0.1, "all methods": {"on_each_atom's_sign": {"agree": 5, "disagree": 0, "too_close_to_tell": 1}, "on_each_pair's_order": {"agree": 13, "disagree": 0, "too_close_to_tell": 2}}, "r²SCAN against HSE06": {"on_each_atom's_sign": {"agree": 5, "disagree": 0, "too_close_to_tell": 1}, "on_each_pair's_order": {"agree": 14, "disagree": 0, "too_close_to_tell": 1}, "mean_difference": -0.02, "mean_absolute_difference_as_percent_of_the_mean_size": 4.3, "mean_absolute_difference_in_changes_between_atoms_as_percent_of_their_mean_size": 4.5}, "PBEsol against HSE06": {"on_each_atom's_sign": {"agree": 5, "disagree": 0, "too_close_to_tell": 1}, "on_each_pair's_order": {"agree": 13, "disagree": 0, "too_close_to_tell": 2}, "mean_difference": -0.015, "mean_absolute_difference_as_percent_of_the_mean_size": 6.4, "mean_absolute_difference_in_changes_between_atoms_as_percent_of_their_mean_size": 7.7}}, "median minutes for one hole on 32 CPUs, with each functional starting from the last one's orbitals": {"PBEsol": 7.0, "r²SCAN": 7.2, "HSE06": 40.6}, "run_times": ["single points of the ground state in VASP, in PBEsol, then r²SCAN, then HSE06, 3 runs (260 to 261 atoms): 5,092 to 6,824 s each on 32 vCPUs (AMD EPYC).", "single points with a core hole in VASP, in PBEsol, then r²SCAN, then HSE06, 18 runs (260 to 261 atoms): 2,404 to 4,711 s each on 32 vCPUs (AMD EPYC, Intel Xeon)."]}